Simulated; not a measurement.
{"formula": "Mn(SeO3)2", "space_group": "P2_1/c", "property": "refractive index and optical absorption", "method": {"name": "r²SCAN+U by independent particles, moved to HSE06's gap, without excitons, local fields, phonons or spin–orbit coupling", "program": "dft", "known_error": "We have no test on magnets, and in our tests on 54 other crystals with direct gaps over 1.2 eV, it missed the refractive index measured below the gap by 3% on average."}, "notes": ["In a magnet one shift for all transitions is crude, and those within an ion's own shell, which colour many such crystals, are missing.", "The onsets share the error of HSE06's gap. In our tests on 44 magnetic insulators of 3d metals, HSE06 missed the measured gap, mostly an edge of absorption, by 0.7 eV on average, and was usually too wide.", "The remaining notes are on the crystal's structure and ground state.", "In our tests on oxides, the gap in r²SCAN with a U missed measured ones by 0.5 eV on average, and was about as often too wide as too narrow.", "r²SCAN+U can choose the wrong magnetic order, or give one to a crystal that really has none."], "values": {"refractive_index_at_long_wavelengths": 2.1, "electronic_permittivity": 4.42, "refractive_index_at_589_nm": 2.2, "refractive_index_at_589_nm_by_polarisation": {"along b": 2.15, "nearly perpendicular to the ab plane": 2.15, "at 3° from a": 2.3}, "birefringence_at_long_wavelengths": 0.128, "birefringence_at_589_nm": 0.151, "abbe_number": 14, "onset_of_direct_absorption_at_1_per_μm_eV": 3.33, "onset_above_band_gap_eV": 0.3, "onset_of_direct_absorption_at_10_per_μm_eV": 3.76, "direct_absorption_at_589_nm_per_μm": 0, "efficiency_of_an_ideal_solar_cell_0.5_μm_thick_by_direct_absorption_percent": 2.1}, "structure": {"cell": {"a": 5.076, "b": 6.805, "c": 8.816, "beta": 124.25}, "sites": [["Mn", "2a", 0, 0, 0], ["Se", "4e", 0.3132, 0.1735, 0.7993], ["O", "4e", 0.1948, 0.086, 0.2452], ["O", "4e", 0.2863, 0.7175, 0.5857], ["O", "4e", 0.2923, 0.1605, 0.9882]], "relaxed_in": "r²SCAN+U (U = 1.7 eV on Mn)", "starting_structure": "a calculated one from the Materials Project"}, "ground_state": {"method": "r²SCAN+U", "program": "dft", "energy_above_hull_meV_per_atom": 0, "magnetic_order": "ferromagnetic"}, "notes_on_the_results": {"notes": ["Every transition is moved up by 1.03 eV, which makes the least direct gap 3.12 eV, as in HSE06. The band gap in HSE06 is 3.03 eV, and without phonons nothing is absorbed between the two.", "The transition across r²SCAN+U's least direct gap, at Γ, is forbidden or nearly so: its Kane energy 2|p|²/m is under 0.01 eV. The first transition at that point whose mean Kane energy is 1 eV or more lies 1.21 eV higher.", "The polarisations' onsets lie close together: their spread, from where one reaches 1 per μm to where all do, is 0.04 eV.", "Up to 10 eV, the mean ε₂, smoothed, has peaks of 5.6 at 4.7 eV and 4.4 at 6.6 eV.", "Sunlight (AM1.5G) offers 1.7 mA/cm² above the band gap of 3.03 eV, of which a film 500 nm thick on a mirror, with no reflection at its front, absorbs 0.8. With only the radiative loss of a perfect absorber with that gap, a film's efficiency would be 2.1%."]}, "run_times": {"this_property": ["HSE06 single point with band energies (18 atoms, 36 k-points, bands at 5 k-points, spin-polarised): 2.3 min on 16 vCPUs (AMD EPYC).", "r²SCAN+U single point with independent-particle optics, 2 runs (18 atoms, 192 k-points, spin-polarised): 70 s (1 k-point for the optics, 36 empty bands) and 28 min (65 empty bands) on 16 vCPUs (AMD EPYC).", "Together these used 8.4 vCPU-hours."]}}